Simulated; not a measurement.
{"formula": "CuInP2S6", "space_group": "Cc", "property": "electric field gradients and quadrupole couplings", "method": {"name": "r²SCAN+rVV10", "program": "dft", "known_error": "In our tests on 74 crystals, 83 quadrupole couplings of various elements lay typically 10% from the measured ones, and within 25% four times in five, though small ones can be far off."}, "notes": ["The gradients are for atoms at rest. Vzz is the tensor's principal value of largest size. A coupling is the size of eQVzz/h, for the isotope's tabulated quadrupole moment Q (Stone, IAEA, INDC(NDS)-0833, 2021). A site's number counts its element's sites in the structure's order.", "Spin–orbit coupling is left out, which can move the gradients at and beside In. In our tests it moved some heavy elements' by next to nothing, and Bi's in Bi₂Se₃ by over half.", "The remaining notes are on the crystal's structure and ground state.", "r²SCAN+rVV10 puts Cu's and Ag's filled d levels too high, so such a compound's gap is typically 0.6 to 1.1 eV too narrow, and can close."], "structure": {"cell": {"a": 6.092, "b": 10.552, "c": 13.259, "beta": 98.86}, "sites": [["Cu", "4a", 0, 0.0852, 0], ["In", "4a", 0.0405, 0.2483, 0.6358], ["P", "4a", 0.0101, 0.418, 0.0356], ["P", "4a", 0.0626, 0.4172, 0.206], ["S", "4a", 0.1343, 0.4137, 0.4914], ["S", "4a", 0.1741, 0.0971, 0.4891], ["S", "4a", 0.1786, 0.2659, 0.9888], ["S", "4a", 0.396, 0.4245, 0.2485], ["S", "4a", 0.4016, 0.073, 0.2442], ["S", "4a", 0.4282, 0.2469, 0.7451]], "relaxed_in": "r²SCAN+rVV10", "starting_structure": "a calculated one from the Open Quantum Materials Database"}, "values": {"sites": {"Cu": {"Vzz_1e21_V_per_m2": 5.42, "asymmetry": 0.03, "Vzz_axis": "at 86° to its shortest bond (to S)", "isotope": "63Cu", "quadrupole_coupling_size_MHz": 28.8, "highest_NQR_line_MHz": 14.4}, "In": {"Vzz_1e21_V_per_m2": -0.97, "asymmetry": 0.77, "isotope": "115In", "quadrupole_coupling_size_MHz": 18.2, "highest_NQR_line_MHz": 2.88}, "P1": {"Vzz_1e21_V_per_m2": -2.09, "asymmetry": 0.05}, "P2": {"Vzz_1e21_V_per_m2": 0.65, "asymmetry": 0.44}, "S1": {"Vzz_1e21_V_per_m2": 17.4, "asymmetry": 0.37, "isotope": "33S", "quadrupole_coupling_size_MHz": 29.2, "highest_NQR_line_MHz": 14.9}, "S2": {"Vzz_1e21_V_per_m2": 17.4, "asymmetry": 0.35, "isotope": "33S", "quadrupole_coupling_size_MHz": 29.2, "highest_NQR_line_MHz": 14.9}, "S3": {"Vzz_1e21_V_per_m2": 17.2, "asymmetry": 0.38, "isotope": "33S", "quadrupole_coupling_size_MHz": 28.8, "highest_NQR_line_MHz": 14.7}, "S4": {"Vzz_1e21_V_per_m2": 16.9, "asymmetry": 0.79, "isotope": "33S", "quadrupole_coupling_size_MHz": 28.3, "highest_NQR_line_MHz": 15.6}, "S5": {"Vzz_1e21_V_per_m2": 17.1, "asymmetry": 0.75, "isotope": "33S", "quadrupole_coupling_size_MHz": 28.7, "highest_NQR_line_MHz": 15.6}, "S6": {"Vzz_1e21_V_per_m2": 17.0, "asymmetry": 0.78, "isotope": "33S", "quadrupole_coupling_size_MHz": 28.5, "highest_NQR_line_MHz": 15.6}}}, "ground_state": {"method": "r²SCAN+rVV10", "program": "dft", "energy_above_hull_meV_per_atom": 1, "magnetic_order": "none"}, "notes_on_the_results": {"notes": ["Among the atoms of Cu, Vzz lies along 2 different directions.", "By Löwdin's projections, Cu's d orbitals hold 9.78 electrons, and dxy + dx²−y² − (dxz + dyz)/2 − dz² is −0.10, with z along the axis of Vzz. These counts move charge from anions to cations, so they compare only between sites with like neighbours, and to about 0.03 electron. A positive imbalance makes Vzz more positive, but uneven p orbitals, which aren't counted, often outweigh it."]}, "run_times": {"this_property": ["r²SCAN+rVV10 single point with electric field gradients (20 atoms, 108 k-points): 24 s on 16 vCPUs (AMD EPYC).", "r²SCAN+rVV10 single point (20 atoms, 108 k-points): 26 s on 16 vCPUs (AMD EPYC).", "Together these used 13 vCPU-minutes."]}}